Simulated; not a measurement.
{"formula": "Bi3TeSe2", "space_group": "P-3m1", "property": "relaxed structure and formation energy", "method": {"name": "r²SCAN+rVV10", "program": "dft", "known_error": "On layered crystals in our tests, it missed measured formation enthalpies by 0.08 eV per atom and volumes by 1.9% on average. Its competing phases and elements may have used one too. Put on one zero, their energies agreed within 0.13 meV per atom in nine of ten, but about one magnetic run in fifty ended in another state."}, "notes": ["A learned potential took the relaxation's first steps, and DFT finished it. No distortion of lower symmetry was looked for, except any that an order of spins or orbitals brings, so the crystal may be unstable against one.", "The values with spin–orbit coupling rest on a further run, with no atom moved. All the others leave it out. In our tests on four compounds of Pb, formation energies lay 0.12 eV per atom below measured enthalpies on average without the coupling, and 0.03 below with it.", "The hull is built from a list of measured and predicted phases of these elements, in the same method. Most of those were relaxed by a learned potential and then loosely by DFT, which in a few left the potential's cell as it was.", "Without spin–orbit coupling, which lowers free atoms of Tl, Pb, Bi and Po, the cohesive energy is too high.", "A label such as Bi1 counts that element's sites, in the structure's order.", "The formation energy is relative to rhombohedral Bi, trigonal Te and trigonal Se.", "Our list of phases has no other structure of this formula, so none was compared."], "caution": "Some of these results are doubtful; see the notes after them.", "structure": {"cell": {"a": 4.281, "c": 23.92}, "sites": [["Bi", "2c", 0, 0, 0.1387], ["Bi", "2d", "1/3", "2/3", 0.2936], ["Bi", "2d", "1/3", "2/3", 0.5359], ["Te", "2d", "1/3", "2/3", 0.0649], ["Se", "2c", 0, 0, 0.3563], ["Se", "2d", "1/3", "2/3", 0.7834]], "relaxed_in": "r²SCAN+rVV10", "before_relaxation": {"source": "a calculated one from the Open Quantum Materials Database", "space_group": "P-3m1", "cell": {"a": 4.321, "c": 24.124}, "sites": [["Bi", "2c", 0, 0, 0.1369], ["Bi", "2d", "1/3", "2/3", 0.2908], ["Bi", "2d", "1/3", "2/3", 0.5363], ["Te", "2d", "1/3", "2/3", 0.0635], ["Se", "2c", 0, 0, 0.3536], ["Se", "2d", "1/3", "2/3", 0.7857]]}}, "values": {"formation_energy_eV_per_atom": -0.323, "energy_above_hull_meV_per_atom": 2, "cohesive_energy_eV_per_atom": 2.91, "band_gap_eV": 0.0, "states_at_fermi_level_per_eV_per_atom": 0.05, "unenhanced_sommerfeld_coefficient_mJ_per_K2_per_mol_of_atoms": 0.11, "density_g_per_cm3": 7.98, "volume_Å3_per_atom": 31.64, "magnetic_order": "none", "formation_energy_with_spin_orbit_eV_per_atom": -0.26, "band_gap_with_spin_orbit_eV": 0.0, "states_at_fermi_level_with_spin_orbit_per_eV_per_atom": 0.04, "dimensions_of_bonding": 2, "is_polar": false, "nearest_neighbours_Å": {"Bi–Se": 2.89, "Bi–Bi": 3.01, "Bi–Te": 3.04}, "neighbours": {"Bi1": "3 Te at 3.04 Å and 3 Se at 3.09 Å [BiTe₃Se₃ octahedron]", "Bi2": "6 Se (3 at 2.89 and 3 at 3.08 Å) [BiSe₆ octahedron, angles 88 to 96°]", "Bi3": "3 Bi at 3.01 Å and 3 Se at 3.57 Å", "Te": "3 Bi at 3.04 Å", "Se1": "6 Bi (3 at 2.89 and 3 at 3.57 Å)", "Se2": "6 Bi (3 at 3.08 and 3 at 3.09 Å)"}, "lowest_mixture_of_other_formulas": [{"formula": "Bi2Se3", "space_group": "R-3m", "share_of_atoms": 0.417, "formation_energy_eV_per_atom": -0.439, "structure_is_from": "the Materials Project"}, {"formula": "Bi2Te2Se", "space_group": "R-3m", "share_of_atoms": 0.417, "formation_energy_eV_per_atom": -0.343, "structure_is_from": "the Materials Project"}, {"formula": "Bi", "share_of_atoms": 0.167}], "energy_above_that_mixture_meV_per_atom": 2}, "notes_on_the_results": {"notes": ["The states at the Fermi level are averaged over about 0.1 eV. Its bands overlap so little that this average may be what gives it most of them, so they and the Sommerfeld coefficient are only rough.", "Through its 3 Te and 3 Se, Bi1 shares edges with 9 Bi, and corners with 3 Bi (Bi–Se–Bi 180°). Through its 6 Se, Bi2 shares edges with 12 Bi, and corners with 6 Bi (Bi–Se–Bi 165 to 180°). Through its 3 Se, Bi3 shares edges with 3 Bi, and corners with 9 Bi (Bi–Se–Bi 74 to 165°).", "The strongest bonds, judged by their lengths, form layers, and the shortest contact between those is Bi–Se at 3.57 Å.", "The relaxed crystal is itself among the listed phases, one from OQMD.", "No moments survive from a start with parallel spins.", "It has no gap, as the valence and conduction bands overlap, by at least 0.03 eV.", "With spin–orbit coupling any gap is at most 0.04 eV.", "Its bands, in r²SCAN+rVV10, touch or overlap only slightly, and that functional can close a real gap."]}, "run_times": {"relaxation_and_ground_state": ["The learned potential PET-MAD, first guess at the structure, which DFT may not use (12 atoms): 12 s on 4 vCPUs (Intel Xeon).", "r²SCAN+rVV10 single point, 3 runs (12 atoms): from 8 s (27 k-points, spin-polarised) to 16 s (144 k-points, spin-polarised, light settings) on 4 vCPUs, summing to 39 s.", "r²SCAN+rVV10 relaxation (12 atoms, 144 k-points, 9 steps): 74 s on 4 vCPUs (Intel Xeon 6975P-C).", "r²SCAN+rVV10 relaxation (12 atoms, 288 k-points, 2 steps): 11 s on 16 vCPUs (AMD EPYC).", "r²SCAN+rVV10 single point with band energies, 4 runs (12 atoms, 144 k-points): from 12 s (bands at 11 k-points) to 1.7 min (bands at 232 k-points) on 4 vCPUs, summing to 3.1 min.", "r²SCAN+rVV10 single point with density of states (12 atoms, 98 k-points, 784-point k-mesh for the density of states): 24 s on 4 vCPUs (Intel Xeon 6975P-C).", "r²SCAN+rVV10+SOC single point with density of states (12 atoms, 98 k-points, 784-point k-mesh for the density of states): 2.9 min on 16 vCPUs (AMD EPYC).", "r²SCAN+rVV10+SOC single point with band energies (12 atoms, 98 k-points, bands at 10 k-points): 31 s on 4 vCPUs (AMD EPYC 9R45).", "r²SCAN+rVV10+SOC single point with band energies (12 atoms, 98 k-points, with a search for the band edges over many further k-points): 28 s on 16 vCPUs (AMD EPYC).", "Together these used 80 vCPU-minutes."]}}